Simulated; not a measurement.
{"reaction": "TiH(NMe2)3 → TiH(NMe2)2 + NMe2", "what": "Loss of NMe2 from tris(dimethylamido)hydridotitanium as a radical, in the gas", "ligands": {"NMe2": "dimethylamido"}, "about": "Each species is calculated as one uncharged molecule in vacuum, in its lowest form found, whatever its form in a real solid, liquid or vapour. Molecules are chosen to fill series, and some have never been made.", "series": ["Loss of NMe2 from MH(NMe2)3 as a radical, in the gas", "Loss of X from TiHX3 as a radical, in the gas", "Loss of NMe2 from Ti(NMe2)3Z as a radical, in the gas"], "method": {"program": "The DFT code, in Gaussian basis sets, with all electrons and scalar relativity (X2C).", "structures": "Shapes, conformers and spins were searched with the learned potential OrbMol-v2. The lowest few of each spin were then relaxed in PBE0-D3(BJ), which also gave the harmonic vibrations. That used x2c-TZVPPall on C and H, and the energies' basis on other atoms.", "energies": "Single points on those structures, each with a search for lower electronic states, in x2c-TZVPPall (quadruple zeta from K on) with added diffuse functions, and with no counterpoise correction. Open shells are unrestricted, and so is a singlet where that lowers it. Each species has the spin that is lowest in ωB97M-V, which is the main method. ωB97M(2) is a double hybrid. Its second-order term can fail badly for a partly filled d shell, above all in the first row.", "CCSD(T)": "On restricted Hartree–Fock orbitals, in x2c-TZVPPall, plus MP2's change on going to x2c-QZVPPall with added diffuse functions. Hf to Hg instead have cc-pwCVTZ-PP and cc-pwCVQZ-PP, with core potentials. The valence is correlated, with any shells just under it, and the rest is frozen. It isn't extrapolated to a complete basis.", "thermal_terms": "An ideal gas at 1 bar, of rigid rotors with PBE0-D3(BJ)'s unscaled harmonic vibrations. The entropy of modes under about 100 cm⁻¹ is damped by Grimme's formula. Only one conformer counts, so entropies and free energies of floppy molecules are rough. All the methods share these terms, and the spin–orbit shift.", "charges_and_bond_orders": "Intrinsic charges and spin populations come from the DFT code's own form of intrinsic atomic orbitals, and bond orders are Wiberg–Mayer indices in similar orbitals.", "spin_orbit_coupling": "Only degenerate radicals' first-order lowering is counted, from their PBE0 orbitals, or for a free atom from the DFT code's built-in PBE atom."}, "check_against_measurements": "This reaction counts as unchecked, as the check had too few cases like it. On 30 measured transition metals' bond enthalpies (nearly all to F, Cl or methyl, and none of them to Zr or Hf), ωB97M-V is off by a mean of 18 kJ/mol (4.8%), and passes the marks that were set beforehand.", "check_of_the_search": "Of 139 random reactions that were searched again, with 2.5 times the effort and other random starts, 0 of 263 species and 2 of 32 saddles came out over 4 kJ/mol lower. The largest fall in a barrier was 41 kJ/mol (13%). The reaction enthalpies moved by a mean of 0.1 kJ/mol (0.04%). That leaves out 1 whose repeat hadn't ended.", "doubts": ["Some of these results are doubtful; see the notes after them."], "products_less_reactants": {"enthalpy_at_298_K_kJ_per_mol": {"ωB97M-V": 329.3, "PBE0-D3(BJ)": 326.4, "r²SCAN-D4": 337.3, "ωB97M(2)": 356.9, "CCSD(T)": 365.4}, "agreement": "The 5 values agree on its sign. They span 39 kJ/mol, or 12% of ωB97M-V's.", "its_parts_kJ_per_mol": {"ωB97M-V electronic energy": 341.8, "spin–orbit shift": 0.0, "PBE0-D3(BJ) zero-point energy": -15.5, "heating to 298 K": 3.0}, "PBE0-D3(BJ)_entropy_at_298_K_J_per_mol_K": 202, "ωB97M-V_Gibbs_energy_at_1_bar_kJ_per_mol": {"298 K": 269, "500 K": 228, "700 K": 188}, "D3(BJ)_dispersion's_part_of_PBE0's_value_kJ_per_mol": 20.4}, "the_broken_bond_in_PBE0-D3(BJ)": {"ligand": "NMe2", "distances_Å": {"Ti–N": 1.88}, "bond_order": 1.03, "relaxed_force_constant_N_per_m": 323, "ligand's_intrinsic_charge_e": -0.28, "ligand's_Bader_charge_e": -0.49, "electronic_energy_to_part_the_unrelaxed_fragments_kJ_per_mol": 368, "their_relaxation_afterwards_kJ_per_mol": {"the rest": -27, "the ligand": -2}}, "ceilings_on_the_rate": {"method": "A rough ceiling, as no path was searched: the equilibrium constant, times the rate at which the two products would rejoin if every collision of hard spheres 5 Å across did so, and at most kT/h. A barrier to rejoining, a change of spin or the need to line up makes the real rate lower, perhaps by powers of ten. It's the forward rate alone, in the high-pressure limit, so a small molecule at a reactor's pressure can be far slower, and a surface far faster. The rates aren't checked against measurements, and an error of 10 kJ/mol changes one 8-fold at 300 °C. The methods share their entropies, whose error can be tenfold too, and isn't in the spread.", "200 °C": {"log10_of_the_rate_per_s": {"ωB97M-V": -16.0, "PBE0-D3(BJ)": -15.6, "r²SCAN-D4": -16.8, "ωB97M(2)": -19.0, "CCSD(T)": -20.0}, "spread_across_methods_in_powers_of_ten": 4.3, "in_ωB97M-V": {"set_by": "the products' parting", "ΔH_kJ_per_mol": 328, "log10_of_the_prefactor_of_exp(−ΔH/RT)_per_s": 20.2}}, "300 °C": {"log10_of_the_rate_per_s": {"ωB97M-V": -9.7, "PBE0-D3(BJ)": -9.4, "r²SCAN-D4": -10.4, "ωB97M(2)": -12.2, "CCSD(T)": -13.0}, "spread_across_methods_in_powers_of_ten": 3.6, "in_ωB97M-V": {"set_by": "the products' parting", "ΔH_kJ_per_mol": 327, "log10_of_the_prefactor_of_exp(−ΔH/RT)_per_s": 20.1}}, "400 °C": {"log10_of_the_rate_per_s": {"ωB97M-V": -5.3, "PBE0-D3(BJ)": -5.0, "r²SCAN-D4": -5.9, "ωB97M(2)": -7.4, "CCSD(T)": -8.1}, "spread_across_methods_in_powers_of_ten": 3.0, "in_ωB97M-V": {"set_by": "the products' parting", "ΔH_kJ_per_mol": 326, "log10_of_the_prefactor_of_exp(−ΔH/RT)_per_s": 20.0}}}, "species": [{"species": "TiH(NMe2)3", "name": "tris(dimethylamido)hydridotitanium", "formula": "C6H19N3Ti", "spin": "singlet", "starts_relaxed": {"by the learned potential": 32, "by DFT, until clearly higher": 1}, "in_PBE0-D3(BJ)": {"bonds_to_the_centre": [{"ligand": "H", "count": 1, "distances_Å": {"Ti–H": 1.736}, "bond_order": 0.77, "relaxed_force_constant_N_per_m": 151, "ligand's_intrinsic_charge_e": -0.39}, {"ligand": "NMe2", "count": 3, "distances_Å": {"Ti–N": 1.88}, "bond_order": 1.03, "relaxed_force_constant_N_per_m": 323, "ligand's_intrinsic_charge_e": -0.28}], "angles_degrees": {"H–Ti–N": [107], "N–Ti–N": [112]}, "centre's_charge_e": {"intrinsic": 1.22, "Bader": 2.03}, "dipole_moment_D": 1.99, "highest_filled_level_eV": -6.28, "orbital_gap_eV": 5.75, "zero_point_energy_kJ_per_mol": 659.5, "entropy_at_298_K_J_per_mol_K": 513, "strongest_harmonic_infrared_bands_[cm⁻¹,km/mol]": [[640, 269], [985, 409], [1647, 376], [2977, 563], [3018, 201]], "atoms_Å": "Ti 0.000 0.000 0.000; H -0.969 1.381 0.409; C 2.142 0.970 1.492; N 1.290 -0.187 1.354; C 1.583 -1.230 2.295; H 3.198 0.719 1.324; H 1.864 1.745 0.768; H 2.057 1.420 2.490; H 0.915 -2.079 2.145; H 1.470 -0.883 3.332; H 2.615 -1.591 2.184; C 2.153 0.474 -2.105; N 0.792 0.356 -1.667; C -0.174 0.581 -2.716; H 2.838 0.292 -1.276; H 2.363 1.473 -2.511; H 2.384 -0.253 -2.896; H -1.195 0.501 -2.327; H -0.074 1.583 -3.151; H -0.069 -0.152 -3.529; C -1.833 -1.741 1.169; N -1.149 -1.486 -0.077; C -1.508 -2.400 -1.125; H -1.544 -1.004 1.927; H -2.922 -1.672 1.055; H -1.597 -2.738 1.566; H -0.964 -2.164 -2.040; H -1.269 -3.437 -0.850; H -2.584 -2.361 -1.345"}}, {"species": "TiH(NMe2)2", "name": "bis(dimethylamido)hydridotitanium", "formula": "C4H13N2Ti", "spin": "doublet", "⟨S²⟩_in_ωB97M-V": 0.755, "starts_relaxed": {"by the learned potential": 32, "by DFT, until clearly higher": 1}, "in_PBE0-D3(BJ)": {"bonds_to_the_centre": [{"ligand": "H", "count": 1, "distances_Å": {"Ti–H": 1.769}, "bond_order": 0.8, "relaxed_force_constant_N_per_m": 145, "ligand's_intrinsic_charge_e": -0.42}, {"ligand": "NMe2", "count": 2, "distances_Å": {"Ti–N": 1.888}, "bond_order": 1.02, "relaxed_force_constant_N_per_m": 320, "ligand's_intrinsic_charge_e": -0.32}], "angles_degrees": {"H–Ti–N": [119], "N–Ti–N": [123]}, "centre's_charge_e": {"intrinsic": 1.05, "Bader": 1.68}, "centre's_intrinsic_spin_population": 1.13, "dipole_moment_D": 2.0, "highest_filled_level_eV": -5.05, "orbital_gap_eV": 4.05, "zero_point_energy_kJ_per_mol": 441.3, "entropy_at_298_K_J_per_mol_K": 436, "strongest_harmonic_infrared_bands_[cm⁻¹,km/mol]": [[303, 136], [667, 238], [982, 305], [1584, 427], [2975, 297]], "atoms_Å": "Ti 0.000 0.000 0.000; H -1.449 -0.436 0.915; C 0.664 1.902 1.933; N 1.129 1.350 0.683; C 2.351 1.938 0.213; H 1.392 1.751 2.741; H 0.463 2.979 1.853; H -0.271 1.419 2.244; H 2.660 1.488 -0.733; H 2.243 3.019 0.047; H 3.170 1.796 0.932; C -0.637 -1.902 -1.942; N 0.357 -0.907 -1.617; C 1.411 -0.808 -2.585; H -1.417 -1.935 -1.170; H -1.134 -1.685 -2.897; H -0.200 -2.908 -2.007; H 1.025 -0.539 -3.578; H 2.134 -0.043 -2.294; H 1.955 -1.757 -2.689"}}, {"species": "NMe2", "name": "dimethylaminyl radical", "formula": "C2H6N", "smiles": "C[N]C", "spin": "doublet", "⟨S²⟩_in_ωB97M-V": 0.754}], "notes_on_the_results": {"doubts": ["ωB97M-V's reaction energy is 36 kJ/mol below CCSD(T)'s 378 (both electronic), so the main value is unsure."]}, "run_times": ["search over shapes, conformers and spins, with the learned potential OrbMol-v2, 3 runs (9 to 29 atoms): 11 to 261 s each on 4 vCPUs (AMD EPYC).", "PBE0-D3(BJ) relaxations and vibrations, in the DFT code (29 atoms): 170 s on 16 vCPUs (AMD EPYC).", "single points in four functionals, with PBE0's charges and bond orders, in the DFT code (29 atoms): 100 s on 16 vCPUs (AMD EPYC).", "PBE0-D3(BJ) relaxations and vibrations, in the DFT code (20 atoms): 407 s on 8 vCPUs (AMD EPYC).", "single points in four functionals, with PBE0's charges and bond orders, in the DFT code (20 atoms): 380 s on 8 vCPUs (AMD EPYC).", "PBE0-D3(BJ) relaxations and vibrations, in the DFT code (9 atoms): 16 s on 4 vCPUs (AMD EPYC).", "single points in four functionals, with PBE0's charges and bond orders, in the DFT code (9 atoms): 31 s on 4 vCPUs (AMD EPYC).", "CCSD(T) in a triple-zeta basis, and MP2 in a quadruple-zeta one, in the DFT code (29 atoms): 39 s on one H200.", "CCSD(T) in a triple-zeta basis, and MP2 in a quadruple-zeta one, in the DFT code, in which at least one calculation stopped for want of memory (20 atoms): 478 s on 16 vCPUs (AMD EPYC).", "CCSD(T) in a triple-zeta basis, and MP2 in a quadruple-zeta one, in the DFT code (20 atoms): 2,230 s on 32 vCPUs (AMD EPYC).", "CCSD(T) in a triple-zeta basis, and MP2 in a quadruple-zeta one, in the DFT code (9 atoms): 28 s on 8 vCPUs (AMD EPYC).", "PBE0-D3(BJ) single points of the two unrelaxed fragments, in the DFT code (20 atoms): 19 s on 8 vCPUs (AMD EPYC)."]}